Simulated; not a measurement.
{"formula": "CsSnAs", "space_group": "C2/m", "property": "refractive index and optical absorption", "method": {"name": "r²SCAN+rVV10 by independent particles, moved to HSE06's gap, without excitons, local fields, phonons or spin–orbit coupling", "program": "dft"}, "notes": ["Coordinates of k are in the reciprocal axes of the conventional cell."], "caution": "Some of these results are doubtful; see the notes after them.", "values": {"refractive_index_at_589_nm": null, "onset_of_direct_absorption_at_1_per_μm_eV": null}, "structure": {"cell": {"a": 12.729, "b": 4.106, "c": 9.792, "beta": 127.4}, "sites": [["Cs", "4i", 0.0739, 0, 0.381], ["Sn", "4i", 0.3691, 0, 0.9831], ["As", "4i", 0.2784, 0, 0.2209]], "relaxed_in": "r²SCAN+rVV10", "starting_structure": "a calculated one from the Alexandria database"}, "ground_state": {"method": "r²SCAN+rVV10", "program": "dft", "energy_above_hull_meV_per_atom": 32, "magnetic_order": "none"}, "notes_on_the_results": {"notes": ["The unshifted direct gap is under 0.15 eV. The dipoles grow as one over that gap, and a shift doesn't shrink them, so the absorption near the edge can be far too high. So none of the figures in these notes is given as a value.", "Optical spectrum by independent particles, in the DFT code with r²SCAN+rVV10, without excitons, local fields, phonons or spin–orbit coupling. Every transition is moved up by 0.19 eV, which makes the least direct gap 0.31 eV, as in HSE06. That is also its band gap.", "The transition across r²SCAN+rVV10's least direct gap, at the zone-boundary point k = (1, 0, 0), is allowed: its Kane energy 2|p|²/m is 4.08 eV, as a mean over polarisations.", "Averaged over polarisations, absorption reaches 1 per μm (10⁴ cm⁻¹) at 0.31 eV, which is at the band gap of 0.31 eV, and 10 per μm at 1.19 eV. At 589 nm (2.10 eV) it is 31 per μm.", "Some polarisation reaches 1 per μm at 0.31 eV, and at 1.27 eV all of them do, a spread of 0.96 eV. The first polarisation lies at 8° from a and the last nearly perpendicular to the ab plane, 79° apart.", "Up to 7 eV, the mean ε₂, smoothed by 0.1 eV, has peaks of 7.0 at 0.5 eV, 13 at 1.4 eV and 14 at 3.9 eV.", "With the ions held, the mean permittivity is 17.88 in the static limit, for a long-wave index of 4.23 and a birefringence of 2.737. At 589 nm the mean refractive index is 2.61 (2.08 at 6° from a, 3.65 along b and 3.67 nearly perpendicular to the ab plane), with a birefringence of 1.596. That photon's energy lies above the direct gap, so the index there is the real part of a complex one, and can change fast with the wavelength. The mean index rises by 0.0841 from 656 to 486 nm, for an Abbe number of 18.9, which doesn't count, since the crystal absorbs at or near those wavelengths.", "Sunlight (AM1.5G) offers 68.8 mA/cm² above the band gap of 0.31 eV, of which a film 500 nm thick on a mirror, with no reflection at its front, absorbs 68.5. With only the radiative loss of a perfect absorber with that gap, the film's efficiency would be 5.7%.", "The shift exceeds the gap that it corrects, so the strength of the absorption near the edge is uncertain.", "The remaining notes are on the crystal's structure and ground state.", "Started from a learned potential's guess instead, DFT relaxes the crystal into another form, with space group C2/m and 35.72 Å³ per atom, which is 35 meV per atom lower.", "The crystal lies 32 meV per atom above another structure of this formula, one built by analogy with a form of CsBaAs, in space group Pnma.", "In r²SCAN+rVV10, a gap as narrow as this crystal's is often half the real one, or less."], "on_the_method": {"known_error": "Our tests don't cover a spectrum that fails its checks."}}, "run_times": {"this_property": ["HSE06 single point with band energies, 3 runs (6 atoms, 81 k-points, bands at 5 k-points): 20 to 25 s each on 16 vCPUs, summing to 65 s.", "r²SCAN+rVV10 single point with independent-particle optics (6 atoms, 180 k-points, 90-point k-mesh for the optics, 74 bands, k·p interpolation between the k-points): 69 s on 4 vCPUs (Intel Xeon).", "r²SCAN+rVV10 single point with independent-particle optics (6 atoms, 180 k-points, 1 k-point for the optics, 9 empty bands): 36 s on 4 vCPUs (Intel Xeon).", "Together these used 24 vCPU-minutes."]}}